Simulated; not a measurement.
{"formula": "Rb3NiO2", "space_group": "P4_2/mnm", "property": "magnetic ground state among collinear orders", "method": {"name": "r²SCAN+rVV10", "program": "dft", "known_error": "On insulators without a U in our tests, it told rightly whether a magnet has a net moment or is an antiferromagnet in 124 of 135, missed measured ordered moments by 0.4 μB on average, and gave an order to 9 of 22 that really have none. Its competing phases and elements may have used one too. Put on one zero, their energies agreed within 0.13 meV per atom in nine of ten, but about one magnetic run in fifty ended in another state."}, "notes": ["The moments are spins alone, and a site's is that within a sphere whose radius is about 0.4 of its atom's shortest bond.", "Without a U, the gap in r²SCAN+rVV10 of a compound with moments on an open d shell can be several times too narrow."], "caution": "Some of these results are doubtful; see the notes after them.", "structure": {"cell": {"a": 6.265, "c": 7.146}, "sites": [["Rb", "2a", 0, 0, 0], ["Rb", "4d", 0, 0.5, 0.25], ["Ni", "2b", 0, 0, 0.5], ["O", "4f", 0.3023, 0.3023, 0]], "relaxed_in": "r²SCAN+rVV10", "starting_structure": "a calculated one from the Materials Project"}, "values": {"magnetic_order": "ferromagnetic", "kind_of_order_is_decided_in_this_method": false, "net_moment_μB_per_formula_unit": 1.0, "magnetisation_T": 0.083, "site_moments_μB": {"Ni": 0.82, "O": 0.1}, "list_of_orders": [{"order": "spins opposed in half of the Ni–Ni pairs at 5.69 Å, all at 6.27 Å and all at 7.15 Å", "energy_meV_per_magnetic_atom": -0.1}, {"order": "spins opposed in half of the Ni–Ni pairs at 5.69 Å, half at 6.27 Å and all at 7.15 Å", "energy_meV_per_magnetic_atom": 0.0}, {"order": "spins opposed in half of the Ni–Ni pairs at 5.69 Å, all at 6.27 Å and none at 7.15 Å", "energy_meV_per_magnetic_atom": 0.0}, {"order": "parallel spins", "energy_meV_per_magnetic_atom": 0}, {"order": "spins opposed in all of the Ni–Ni pairs at 5.69 Å, none at 6.27 Å and none at 7.15 Å", "energy_meV_per_magnetic_atom": 0.6}]}, "ground_state": {"method": "r²SCAN+rVV10", "program": "dft", "energy_above_hull_meV_per_atom": 0}, "notes_on_the_results": {"notes": ["By their coarse meshes of k-points, the list's energies can be several meV off.", "The lowest orders that were compared lie within 1 meV per magnetic atom of each other, so in this method the crystal would order only below about 10 K, if at all, unless other pairs of spins couple more strongly.", "The magnetic order is undecided, since the lowest states are too close to rank with confidence. One of them has opposed spins and no net moment, and the values are for another.", "No state is clearly lower than this one, of those found from eight collinear starts. The list's distances and energies, per Ni, are from rougher runs with fewer k-points, on the structure relaxed from parallel spins. With the full k-points, and relaxed only where that promised a gain, the best other state lies 0.1 meV per Ni lower. That is so slight that parallel spins are shown by convention. The gap depends on the order: in r²SCAN+rVV10 and on the same k-points, another state, with opposed spins and no net moment, has a gap that is 0.15 eV wider. The list leaves out further states, from 0.0 up."]}}